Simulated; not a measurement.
{"formula": "MnCo2Ni5", "space_group": "Fmm2", "property": "magnetocrystalline anisotropy and orbital moments", "method": {"name": "r²SCAN with spin–orbit coupling, in the projected form, by second variation, summed by tetrahedra, without the spins' canting", "program": "dft", "known_error": "On 20 ferromagnetic metals in our tests, given their measured structures and orders, it had the measured easy direction for 16 and the anisotropy constant within a factor of two for 10, but another order can reverse its sign. r²SCAN has no unique form for spins that can tilt. On 60 random magnets with small cells, in the DFT code but with smearing, older PAW data and coarser k-meshes, the spin–orbit part in its multicollinear form, which we trust less, differed from the projected form's by a median of 21%, and had the other sign for 6."}, "notes": ["The anisotropy is for 0 K, and includes the dipolar energy. We haven't tested the orbital moments against measurements.", "An element's sites are numbered as they come in the structure.", "The remaining notes are on the crystal's structure and ground state.", "r²SCAN puts the magnetic metals Cr, Fe and Co too low in energy beside many of their compounds, so one that has been made can seem unstable, most of all where that element is among its competing phases.", "r²SCAN can give a metal moments that are too large, or that the real one lacks, and can choose the wrong order."], "caution": "Some of these results are doubtful; see the notes after them.", "values": {"anisotropy_constant_MJ_per_m3": 0.12, "anisotropy_energy_meV_per_magnetic_atom": 0.0079, "easy_axis": "b", "hard_axis": "a", "direction_is_clear_of_the_k_point_error": false, "spin_magnetisation_T": 1.49, "orbital_moments_μB": {"spins along b": {"Mn": 0.013, "Co": 0.083, "Ni1": 0.044, "Ni2": 0.043, "Ni3": 0.045}, "spins along c": {"Mn": 0.016, "Co": 0.079, "Ni1": 0.047, "Ni2": 0.048, "Ni3": 0.041}}}, "structure": {"cell": {"a": 4.951, "b": 8.158, "c": 8.679}, "sites": [["Mn", "4a", 0, 0, 0], ["Co", "8c", 0, 0.241, 0.3347], ["Ni", "4a", 0, 0, 0.5014], ["Ni", "8b", 0.25, 0.25, 0.085], ["Ni", "8d", 0.2475, 0, 0.7504]], "relaxed_in": "r²SCAN", "starting_structure": "a calculated one from the Alexandria database"}, "ground_state": {"method": "r²SCAN", "program": "dft", "energy_above_hull_meV_per_atom": 47, "magnetic_order": "ferromagnetic"}, "notes_on_the_results": {"notes": ["Spin–orbit coupling is added to the collinear state by second variation. In r²SCAN the spin moments within atomic spheres are Mn 3.54, Co 2.05, Ni1 0.87, Ni2 0.82, Ni3 0.81 μB. The magnetic atoms are taken to be those of Mn, Co, Ni1, Ni2 and Ni3.", "The easiest direction comes out as b. Spins along c cost 0.0079 meV per magnetic atom more, and along a, the hardest, 0.0316. The barrier between the first two is K = 0.115 MJ/m³, to within about 0.085 from the k-points and how they are summed. K is too near its error, so which direction is easier isn't settled.", "In meV per magnetic atom, the energy along c less that along b is made of −0.0065 from spin–orbit coupling in second variation with smearing, +0.0116 from removing the smearing and +0.0027 from the dipolar fields between the atoms (without a sample's shape). Half the change in each element's spin–orbit energy is Mn −0.0072, Co +0.0090, Ni −0.0089. That splits what two elements cause together equally between them, and would add up to the first part if second order were exact. The shares leave out what removing the smearing adds, so they are at best a rough guide to which element causes the anisotropy.", "Orbital moments are means over a site's atoms, projected on orthogonalised (Löwdin) atomic orbitals, in second variation, and positive where parallel to the atom's spin.", "The anisotropy field 2|K|/M would be 0.194 T and the hardness 0.26, but no field, magnetic hardness or energy product is given as a value, since K's sign isn't settled.", "The dipolar part is summed over the spin density of the run without spin–orbit coupling. It leaves out each atom's field on itself, taking an atom to be all the points that lie nearest to it.", "In its projected form, r²SCAN sees the spin density only along the direction that is being tested, so a tilt of the spins away from that direction has no exchange field. Symmetry lets the spins cant when they lie along some of these directions. The projected form leaves out the energy of that canting, which can exceed the whole anisotropy, and reverse its sign.", "The finest k-mesh has 13,824 points. The directions' energies are summed on it by tetrahedra, which have no smearing but converge more slowly with the k-mesh. The density, the spin and orbital moments and the elements' shares have a Gaussian smearing of 0.1 eV. The PAW data and the cutoff, of 561 eV, are the defaults of the DFT code."]}, "run_times": {"this_property": ["r²SCAN single point (8 atoms, 8×8×8 k-mesh, spin-polarised): 41 s on 4 vCPUs (Intel Xeon).", "NumPy and SciPy, dipolar sum over the spin density: 2 s on 4 vCPUs (Intel Xeon).", "r²SCAN single point with force-theorem magnetic anisotropy, continued from the converged state, 2 runs (8 atoms, 8×8×8 k-mesh, spin-polarised): 7.2 min (16×16×16 k-mesh for the non-self-consistent bands) and 17 min (24×24×24 k-mesh for the non-self-consistent bands) on 4 vCPUs (Intel Xeon).", "Together these used 99 vCPU-minutes."]}}